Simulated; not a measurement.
{"film": "amorphous InGaZnO₄", "defect": "an oxygen vacancy", "method": "Plane-wave PAW DFT in VASP 6.6.1, with the potentials In_d, Ga_d_GW, Zn, O and H, at 450 eV, in a periodic amorphous cell of about 72 metal atoms, made self-consistent at the one k-point (¼, ¼, ¼). Each run begins with a rough one in PBEsol, which in a charged cell gives a BRMIX warning, as it starts from neutral atoms. Every run is a single point at a structure that r²SCAN relaxed in our DFT code, in a cell that a learned potential had quenched. A defect's structure is a minimum from a search about one site. It needn't be the lowest there, nor its charge the stable one. The cell has one defect for about 100 O, and a uniform background cancels any charge. Its O are matched to the perfect film's by the least movement, which also names any vacant site, and a distance from the defect is from the nearest of that site and its H. r²SCAN and LAK are meta-GGAs, and HSE06 is a screened hybrid. A hyperfine coupling, as ESR or ENDOR sees it, is between the cell's one unpaired electron and a nucleus, with the atoms at rest, scalar relativity and no spin–orbit coupling. It has an isotropic (Fermi contact) part and a dipolar one, and its principal values include both. The core's polarisation is included for O, and left out for the metals. The nuclear g-factors are 5.586 for ¹H, −0.758 for ¹⁷O, 1.231 for ¹¹⁵In, 1.344 for ⁶⁹Ga and 0.350 for ⁶⁷Zn, from PySCF's table. An atom's spin is that within its own sphere, so the atoms' spins add up to less than one, and H's small sphere holds only about 37% of a neutral H atom's. The spread is the share of the atoms over which the spin lies, by the participation ratio of their spins' sizes. The pattern's standard deviation is that in field of all the ESR lines together, resolved splittings included, from the couplings of all the cell's In, Ga and H, taken as those isotopes, over all directions, at a g of 2 and in a much greater field. It isn't one line's width, and where one nucleus gives most of it, ESR may see separate lines. In, Ga and Zn count as bonded to O within 2.65, 2.35 and 2.5 Å, and to H within 2.45, 2.2 and 2.25, and H to O within 1.3.", "film's_making": "The film is modelled by 8 cubic, periodic and stoichiometric cells of 168 atoms, with no surface and no hydrogen of their own. A learned potential cooled each from a melt, at 10 K/ps from 1,900 to 700 K, at no pressure. r²SCAN relaxed the cells to zero pressure, though a cube keeps a shear stress of about 1 GPa, and aged them: it put a vacancy (neutral, and +2) or a proton at each O, or a hydride beside each metal atom, relaxed, undid that and relaxed again, and kept any form that was over 0.04 eV lower with no O–O or metal–metal bond. A wider search can still find lower ones. A sputtered or ALD film isn't made so, and its structure may differ.", "known_errors": "Such a form is almost never the stable one, and many sites have none. Of about 2,100, 99% lay over the mean of the two neighbouring charges in HSE06, and a neutral H atom by 1.7 to 3.2 eV. In eight small radicals in r²SCAN, each element's largest principal values were on average within 3% of those of PySCF with all electrons. In another, whose spin lies in a p orbital of O, r²SCAN's isotropic part there was 50% too large, and HSE06's 4%. At a Zn with spin in its d shell, the core's term that is left out can exceed the isotropic coupling. In six defects' cells in r²SCAN, four k-points moved the largest isotropic coupling by at most 3%, though in three the gap closed, so a larger cell, which wasn't tried, might not hold the electron so. LAK's and HSE06's values are at r²SCAN's structure, and would differ at their own. No second code has repeated a film.", "lab_check": "Against the largest principal values at ten nuclei, of interstitial Zn in ZnSe, H in CaF₂, muonium in MgO and the radicals ZnH, GaO and InO, HSE06's median miss was 5%, with eight within 30%, which passes our bars of 15% and three quarters. r²SCAN's was 5%, and LAK's 6%. But the only Ga and In among them, in GaO and InO, were 46 and 68% too small in HSE06, 30 and 44% in r²SCAN, and 10 and 12% in LAK. We found no measured coupling of a vacancy, or in a film.", "series": "Hyperfine couplings: oxygen vacancies in amorphous InGaZnO₄", "cell": {"name": "cell 1, site 157", "atoms_with_no_defect": "In24 Ga24 Zn24 O96", "side_Å": 12.93, "film's_density_g/cm³": 5.84}, "charge": "+1", "metals_about_the_vacant_site_in_the_perfect_film": "GaZn2", "about_this_form": ["In r²SCAN this form's highest filled level lies over the conduction edge or within 0.6 eV of it, so in a larger cell the band may take its electrons."], "electrons": "one more than O²⁻, OH⁻, H⁻ and H₂ need", "spin's_spread": {"r²SCAN": 0.056, "LAK": 0.054, "HSE06": 0.047}, "atom_with_the_most_spin_in_its_sphere": {"r²SCAN": "Zn 64", "LAK": "Zn 64", "HSE06": "Zn 64"}, "nuclei,_which_are_any_H_and_the_atoms_with_the_most_spin_or_contact_density": [{"nucleus": "⁶⁷Zn of atom 64", "neighbours": "O at 1.86 and 1.92 Å; nearest metal Ga at 2.70 Å", "from_the_defect_Å": 1.83, "in_the_perfect_film": "O at 1.89, 1.89 and 1.93 Å; nearest metal Ga at 2.88 Å", "moved_from_there_Å": 0.29, "spin_in_s,_p_and_d": {"r²SCAN": "0.072 0.057 0.010", "LAK": "0.075 0.061 0.009", "HSE06": "0.077 0.058 0.010"}, "isotropic_coupling_MHz": {"r²SCAN": 332, "LAK": 332, "HSE06": 342}, "principal_values_MHz": {"r²SCAN": [321, 326, 350], "LAK": [320, 325, 351], "HSE06": [330, 335, 361]}}, {"nucleus": "⁶⁹Ga of atom 47", "neighbours": "O at 1.83, 1.86, 1.87 and 2.16 Å; nearest metal Zn at 2.70 Å", "from_the_defect_Å": 1.83, "in_the_perfect_film": "O at 1.83, 1.83, 1.85 and 1.86 Å; nearest metal Ga at 2.83 Å", "moved_from_there_Å": 0.14, "spin_in_s,_p_and_d": {"r²SCAN": "0.039 0.048 0.011", "LAK": "0.038 0.047 0.011", "HSE06": "0.042 0.052 0.013"}, "isotropic_coupling_MHz": {"r²SCAN": 742, "LAK": 728, "HSE06": 798}, "principal_values_MHz": {"r²SCAN": [708, 709, 810], "LAK": [690, 692, 802], "HSE06": [760, 762, 871]}}, {"nucleus": "¹⁷O of atom 146", "neighbours_(and_how_many_O_each_metal_has)": "Zn at 1.86 Å (2 O), Zn at 2.00 Å (4 O), Zn at 2.01 Å (4 O), Zn at 2.04 Å (4 O)", "from_the_defect_Å": 2.8, "in_the_perfect_film": "Zn at 1.89 Å (3 O), Zn at 1.98 Å (4 O), Zn at 2.00 Å (4 O), Zn at 2.00 Å (4 O)", "moved_from_there_Å": 0.11, "spin_in_s,_p_and_d": {"r²SCAN": "0.005 0.069 0.000", "LAK": "0.005 0.074 0.000", "HSE06": "0.005 0.064 0.000"}, "isotropic_coupling_MHz": {"r²SCAN": -42.2, "LAK": -45.4, "HSE06": -42.7}, "principal_values_MHz": {"r²SCAN": [-28.2, -28.7, -69.7], "LAK": [-31.8, -31.9, -72.5], "HSE06": [-29.5, -30.1, -68.4]}}, {"nucleus": "¹⁷O of atom 91", "neighbours_(and_how_many_O_each_metal_has)": "Ga at 1.93 Å (4 O), Zn at 1.94 Å (4 O), Ga at 2.16 Å (4 O), In at 2.17 Å (5 O)", "from_the_defect_Å": 2.1, "in_the_perfect_film": "Ga at 1.87 Å (4 O), Zn at 1.92 Å (4 O), In at 2.09 Å (5 O)", "moved_from_there_Å": 0.76, "spin_in_s,_p_and_d": {"r²SCAN": "0.007 0.045 0.000", "LAK": "0.007 0.050 0.000", "HSE06": "0.008 0.045 0.000"}, "isotropic_coupling_MHz": {"r²SCAN": -63.0, "LAK": -64.3, "HSE06": -65.9}, "principal_values_MHz": {"r²SCAN": [-53.8, -54.0, -81.1], "LAK": [-55.0, -55.2, -82.7], "HSE06": [-56.4, -56.6, -84.8]}}, {"nucleus": "⁶⁹Ga of atom 25", "neighbours": "O at 1.81, 1.84, 1.85 and 1.89 Å; nearest metal Ga at 2.92 Å", "from_the_defect_Å": 4.47, "in_the_perfect_film": "O at 1.79, 1.83, 1.85 and 1.89 Å; nearest metal Ga at 2.90 Å", "moved_from_there_Å": 0.06, "spin_in_s,_p_and_d": {"r²SCAN": "0.005 0.004 0.001", "LAK": "0.005 0.004 0.001", "HSE06": "0.005 0.005 0.001"}, "isotropic_coupling_MHz": {"r²SCAN": 100, "LAK": 92, "HSE06": 96}, "principal_values_MHz": {"r²SCAN": [96, 97, 106], "LAK": [89, 89, 99], "HSE06": [92, 93, 103]}}, {"nucleus": "⁶⁷Zn of atom 55", "neighbours": "O at 1.88, 1.89, 1.97 and 2.13 Å; nearest metal Ga at 2.92 Å", "from_the_defect_Å": 4.53, "in_the_perfect_film": "O at 1.87, 1.90, 1.97 and 2.15 Å; nearest metal Ga at 2.92 Å", "moved_from_there_Å": 0.04, "spin_in_s,_p_and_d": {"r²SCAN": "0.004 0.003 0.001", "LAK": "0.004 0.003 0.001", "HSE06": "0.003 0.003 0.001"}, "isotropic_coupling_MHz": {"r²SCAN": 16.5, "LAK": 15.7, "HSE06": 14.7}, "principal_values_MHz": {"r²SCAN": [15.7, 16.0, 17.8], "LAK": [14.9, 15.2, 16.9], "HSE06": [14.0, 14.2, 15.8]}}], "ESR_pattern's_standard_deviation_mT": {"whole": {"r²SCAN": 31.4, "LAK": 30.1, "HSE06": 32.9}, "without_the_nucleus_that_adds_most": {"r²SCAN": 10.1, "LAK": 7.4, "HSE06": 8.0}}, "run_times": ["r²SCAN single point with spin, and hyperfine couplings, in VASP (167 atoms): 2,925 s on 16 vCPUs (AMD EPYC).", "LAK single point with spin, and hyperfine couplings, in VASP (167 atoms): 1,684 s on 16 vCPUs (Intel Xeon).", "HSE06 single point with spin, and hyperfine couplings, in VASP (167 atoms): 3,635 s on 32 vCPUs (AMD EPYC)."]}